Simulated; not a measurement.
{"material": "amorphous SiO₂/largely crystalline HfO₂ with an oxide layer of 75% Ti and 25% Sr", "family": "dipole layers between amorphous silica and largely crystalline hafnia", "design": {"dopant": "Ti", "codopant": "Sr", "share": 25}, "added_cations_1e14_per_cm2": {"Sr": 1.81, "Ti": 5.44}, "method": "Learned potentials made this structure. NEP89 quenched the two films, and PET-MAD relaxed them, and then, with every mass set to 25 u, melted the middle of the stack at 5000 K, held it at 3200 K for 4.5 ps, cooled it to 1400 K in 9 ps and then to 100 K, and relaxed it. r²SCAN at 500 eV (PAW, Γ point, dipole correction) then relaxed it for up to 12 steps, towards 0.12 eV/Å. Atoms tagged 0 stayed where the potentials put them, and those tagged 2 moved as one body. The undoped stacks' and crystalline oxides' values were calculated beforehand in the DFT code, with the same PAW files. A threshold shift is the vacuum step of a blank, which is the same stack with a layer of HfO₂, less this stack's.", "check_against_measurements": "This method missed its check: for six elements, differences between mean shifts were 0.32 V off, where 0.25 was allowed and predicting no change gives 0.44. That supports a large change's direction, and not its size. The other quantities are unchecked. Measured with Sr alone, in other stacks: the most negative of five caps of unknown dose (Kirsch et al., Applied Physics Letters, 2008), whose shifts were 0.25 to 0.6 V in size (Sivasubramani et al., VLSI Symposium 2007). Measured with Ti alone, in other stacks: about +0.25 V for 1 nm of its oxide (Maeng et al., Applied Physics Letters 96, 082905, 2010).", "limits": "There is no silicon channel, gate metal or fixed charge, and the layer was put at the interface by hand. The potentials have no explicit long-range electrostatics. PET-MAD's energies favour large dipoles more than r²SCAN's do, so it probably exaggerates differences between layers. The slab's free faces can set its gap. The melt's height is fixed by an assumed volume for each oxide, which the added thickness mostly repeats.", "note": "This is one small glass. Its step scatters from glass to glass by 0.6 to 1.2 V, depending on the layer, so only the mean of many is a prediction. A state's shares are as the DFT code divides it among the atoms, and another division would give other shares.", "zero_of_the_shifts": "The blank only adds HfO₂ to HfO₂, which should shift nothing, yet its vacuum step lies 0.26 ± 0.05 V from that of the stack with no layer, for an unknown cause. So the zero of these shifts is unsure by about that much, and those from the blank were mostly more negative than the measured ones.", "threshold_shift_of_all_cells_V": {"mean": -0.443, "standard_error": 0.079, "cells": 128, "mean_from_the_stack_with_no_layer": -0.178}, "r2SCAN": {"vacuum_step_hafnia_less_silica_eV": -2.327, "slab_gap_eV": 2.702, "highest_filled_state_shares": {"Si": 0.04, "O": 0.93, "Hf": 0.02, "Ti": 0.0, "Sr": 0.01}, "lowest_empty_state_shares": {"Si": 0.0, "O": 0.21, "Hf": 0.04, "Ti": 0.75, "Sr": 0.0}, "threshold_shift_V": 0.854, "largest_force_left_eV_per_angstrom": 0.075, "dopants": {"Sr": {"effective_coordination_number": 4.75, "oxygen_bond_angstrom": 2.489, "share_of_its_oxygens_on_Si": 0.6, "share_of_its_oxygens_on_Hf": 0.3}, "Ti": {"effective_coordination_number": 4.58, "oxygen_bond_angstrom": 1.886, "share_of_its_oxygens_on_Si": 0.35, "share_of_its_oxygens_on_Hf": 0.54}}, "Si_O_Si_bridges": 43, "oxygens_on_one_Si": 11, "O_O_bonds": 0}, "structure_from_the_learned_potentials": {"cell_angstrom": [10.5, 10.5, 29.0], "elements": "Si Si O O O O O Si O O Si O O O Si O O O Si O O Si Si O O O O Si O O O O Si O Si O Si O Si O O O O O Si O Si Si Si O O Si Si O O O O O O Si O O O O O Si O Si Si O Si O O O O Hf O Hf Hf Hf O O O O O O Hf Hf Hf O O O Hf Hf Hf O O O O O Hf O O O O Hf Hf O O Hf O Hf O O O Hf Hf O O O Hf Hf O O Hf O Hf Hf O Hf O Hf O O O O O O O O O O O O O Ti O O O Sr Ti O O O Sr Ti Ti Ti Ti O O O O O O O", "tags": "0001110101000000110010010001101100011110110111111000000001011011000101102221221221121121121221121121222211112222121212121211112221221111111122221111111111111111111111", "positions_angstrom": [[7.484, 8.54, 6.214], [7.099, 0.85, 6.202], [1.597, 6.34, 5.871], [5.499, 0.567, 12.101], [5.25, 4.109, 12.084], [4.086, 5.217, 16.772], [4.735, 9.194, 8.88], [2.357, 8.918, 11.838], [6.748, 2.186, 5.336], [10.122, 1.436, 11.567], [2.865, 2.581, 6.339], [6.34, 3.605, 7.446], [8.898, 7.745, 6.26], [1.711, 3.65, 5.902], [1.023, 4.974, 6.513], [5.766, 0.5, 7.102], [2.741, 4.85, 12.435], [6.309, 5.098, 15.227], [5.43, 6.338, 5.977], [4.28, 2.982, 5.698], [6.615, 2.457, 10.623], [6.027, 9.98, 8.352], [9.657, 0.68, 8.032], [7.812, 4.315, 11.951], [5.428, 6.012, 7.592], [2.886, 7.628, 7.828], [1.308, 4.886, 8.115], [3.684, 3.666, 11.92], [1.831, 6.294, 10.243], [9.919, 5.189, 6.321], [6.698, 0.111, 9.683], [0.631, 6.347, 12.58], [6.574, 5.019, 8.229], [10.076, 2.051, 8.827], [5.82, 3.424, 5.905], [1.771, 1.402, 10.069], [5.791, 1.087, 10.584], [3.527, 2.268, 12.732], [2.074, 6.209, 11.858], [6.456, 7.503, 5.548], [4.37, 1.228, 9.826], [10.094, 5.095, 10.374], [7.07, 8.876, 7.762], [10.424, 7.767, 14.526], [6.532, 3.998, 11.075], [6.36, 4.94, 9.801], [5.504, 4.504, 16.43], [4.143, 0.781, 13.037], [10.112, 7.875, 12.924], [3.097, 2.569, 7.938], [2.08, 8.963, 5.742], [1.762, 10.338, 6.572], [2.645, 7.499, 6.224], [8.332, 1.097, 7.222], [2.472, 10.2, 8.016], [7.482, 9.965, 5.402], [10.321, 6.966, 8.272], [2.573, 8.997, 10.242], [4.007, 6.961, 5.534], [0.587, 5.804, 9.284], [3.093, 10.128, 12.623], [2.395, 1.121, 5.818], [9.994, 10.297, 9.4], [3.328, 3.492, 10.356], [0.201, 0.15, 6.902], [9.241, 6.435, 7.15], [7.943, 5.784, 7.842], [0.158, 1.193, 10.097], [3.154, 8.936, 8.75], [0.76, 8.864, 12.144], [3.076, 2.147, 9.483], [5.884, 4.93, 5.25], [5.631, 4.215, 21.734], [5.633, 7.715, 21.727], [8.159, 0.721, 21.928], [8.23, 6.1, 18.213], [8.156, 7.72, 21.925], [4.374, 0.715, 23.311], [5.479, 0.552, 19.568], [9.624, 4.217, 23.323], [2.904, 7.712, 21.918], [2.165, 7.688, 18.44], [3.617, 3.841, 19.028], [0.384, 0.728, 21.73], [3.65, 10.0, 16.756], [1.422, 0.735, 18.081], [4.376, 4.213, 23.317], [7.978, 2.426, 18.211], [0.424, 7.73, 19.638], [5.664, 2.467, 23.691], [8.142, 2.887, 16.251], [0.38, 4.215, 21.74], [9.625, 7.718, 23.312], [9.74, 4.021, 15.899], [0.038, 4.207, 19.67], [3.225, 2.461, 23.746], [9.058, 6.045, 16.349], [4.07, 1.416, 18.453], [0.416, 9.47, 23.674], [1.306, 4.045, 18.076], [1.793, 9.466, 22.207], [0.382, 7.714, 21.73], [2.908, 0.718, 21.921], [3.226, 9.463, 23.732], [6.486, 2.551, 19.846], [0.105, 0.727, 19.678], [5.402, 4.458, 19.638], [0.386, 0.323, 14.328], [8.475, 5.973, 23.745], [9.628, 0.719, 23.315], [5.635, 0.725, 21.732], [1.789, 2.465, 22.22], [0.994, 9.143, 16.784], [5.664, 9.466, 23.679], [9.384, 2.45, 19.878], [7.041, 5.968, 22.216], [0.008, 0.39, 16.246], [8.156, 4.218, 21.937], [6.461, 4.599, 17.882], [3.226, 5.968, 23.743], [5.556, 7.784, 19.608], [7.043, 9.47, 22.215], [0.239, 2.386, 16.139], [1.526, 5.854, 20.051], [8.204, 9.471, 18.206], [1.504, 2.406, 20.073], [4.373, 7.712, 23.306], [1.788, 5.962, 22.219], [8.477, 9.468, 23.743], [2.653, 5.675, 18.077], [0.415, 5.97, 23.691], [7.04, 2.469, 22.222], [6.812, 9.483, 20.095], [6.76, 0.584, 18.02], [9.107, 4.193, 18.139], [5.389, 2.84, 16.304], [9.58, 7.757, 18.033], [9.524, 9.479, 19.773], [8.187, 1.013, 13.806], [9.587, 4.298, 13.919], [8.477, 2.468, 23.75], [5.664, 5.966, 23.683], [0.416, 2.465, 23.694], [2.905, 4.214, 21.934], [9.291, 0.845, 18.016], [0.022, 7.396, 16.255], [2.805, 2.275, 16.457], [6.809, 5.984, 20.084], [1.244, 6.147, 16.547], [7.158, 9.445, 14.444], [2.509, 9.514, 18.018], [8.994, 9.17, 12.935], [4.334, 6.239, 19.326], [8.761, 9.627, 16.262], [6.985, 3.118, 14.092], [9.648, 0.401, 13.049], [4.246, 1.332, 16.37], [2.465, 2.502, 18.337], [9.475, 5.173, 12.23], [6.911, 7.784, 18.065], [2.987, 7.481, 12.295], [9.536, 6.028, 19.786], [4.717, 0.717, 14.547], [4.317, 9.344, 19.274], [8.852, 6.827, 12.484], [1.533, 9.538, 20.063]]}, "structure_after_r2SCAN": {"cell_angstrom": [10.5, 10.5, 29.0], "elements": "Si Si O O O O O Si O O Si O O O Si O O O Si O O Si Si O O O O Si O O O O Si O Si O Si O Si O O O O O Si O Si Si Si O O Si Si O O O O O O Si O O O O O Si O Si Si O Si O O O O Hf O Hf Hf Hf O O O O O O Hf Hf Hf O O O Hf Hf Hf O O O O O Hf O O O O Hf Hf O O Hf O Hf O O O Hf Hf O O O Hf Hf O O Hf O Hf Hf O Hf O Hf O O O O O O O O O O O O O Ti O O O Sr Ti O O O Sr Ti Ti Ti Ti O O O O O O O", "tags": "0001110101000000110010010001101100011110110111111000000001011011000101102221221221121121121221121121222211112222121212121211112221221111111122221111111111111111111111", "positions_angstrom": [[7.484, 8.54, 6.214], [7.099, 0.85, 6.202], [1.597, 6.34, 5.871], [5.5, 0.647, 12.106], [5.178, 4.162, 12.058], [4.132, 5.636, 16.699], [4.735, 9.194, 8.88], [2.37, 9.005, 11.84], [6.748, 2.186, 5.336], [10.109, 1.574, 11.516], [2.865, 2.581, 6.339], [6.34, 3.605, 7.446], [8.898, 7.745, 6.26], [1.711, 3.65, 5.902], [1.023, 4.974, 6.513], [5.766, 0.5, 7.102], [2.662, 4.918, 12.432], [6.35, 5.426, 15.132], [5.43, 6.338, 5.977], [4.28, 2.982, 5.698], [6.64, 2.519, 10.658], [6.027, 9.98, 8.352], [9.657, 0.68, 8.032], [7.735, 4.494, 11.959], [5.428, 6.012, 7.592], [2.886, 7.628, 7.828], [1.308, 4.886, 8.115], [3.604, 3.743, 11.884], [1.818, 6.342, 10.241], [9.919, 5.189, 6.321], [6.683, 0.148, 9.68], [0.58, 6.504, 12.562], [6.574, 5.019, 8.229], [10.076, 2.051, 8.827], [5.82, 3.424, 5.905], [1.781, 1.386, 10.071], [5.803, 1.153, 10.577], [3.442, 2.336, 12.677], [2.022, 6.295, 11.861], [6.456, 7.503, 5.548], [4.378, 1.303, 9.843], [10.077, 5.159, 10.369], [7.07, 8.876, 7.762], [10.425, 8.03, 14.454], [6.487, 4.068, 11.079], [6.31, 4.976, 9.789], [5.534, 4.894, 16.352], [4.134, 0.902, 13.018], [10.082, 8.085, 12.851], [3.097, 2.569, 7.938], [2.08, 8.963, 5.742], [1.762, 10.338, 6.572], [2.645, 7.499, 6.224], [8.332, 1.097, 7.222], [2.472, 10.2, 8.016], [7.482, 9.965, 5.402], [10.321, 6.966, 8.272], [2.607, 9.032, 10.253], [4.007, 6.961, 5.534], [0.594, 5.828, 9.271], [3.13, 10.185, 12.661], [2.395, 1.121, 5.818], [9.99, 10.303, 9.41], [3.249, 3.556, 10.325], [0.201, 0.15, 6.902], [9.241, 6.435, 7.15], [7.943, 5.784, 7.842], [0.166, 1.201, 10.082], [3.154, 8.936, 8.75], [0.763, 9.033, 12.098], [3.058, 2.178, 9.484], [5.884, 4.93, 5.25], [5.674, 4.649, 21.66], [5.676, 8.15, 21.653], [8.201, 1.156, 21.854], [8.272, 6.498, 18.146], [8.198, 8.154, 21.851], [4.417, 1.15, 23.237], [5.511, 0.973, 19.498], [9.667, 4.652, 23.249], [2.947, 8.146, 21.844], [2.234, 8.118, 18.419], [3.66, 4.267, 18.952], [0.426, 1.162, 21.656], [3.689, 10.381, 16.734], [1.463, 1.166, 18.02], [4.418, 4.648, 23.242], [8.019, 2.808, 18.186], [0.455, 8.152, 19.557], [5.707, 2.902, 23.617], [8.13, 3.229, 16.227], [0.423, 4.65, 21.666], [9.667, 8.153, 23.238], [9.71, 4.363, 15.828], [0.09, 4.623, 19.591], [3.268, 2.896, 23.672], [9.138, 6.399, 16.308], [4.098, 1.839, 18.391], [0.459, 9.904, 23.6], [1.346, 4.474, 17.985], [1.835, 9.9, 22.133], [0.425, 8.148, 21.655], [2.951, 1.153, 21.846], [3.268, 9.898, 23.658], [6.527, 2.974, 19.792], [0.152, 1.145, 19.609], [5.445, 4.882, 19.561], [0.42, 0.604, 14.285], [8.517, 6.408, 23.67], [9.67, 1.154, 23.24], [5.678, 1.16, 21.658], [1.831, 2.9, 22.146], [0.987, 9.548, 16.779], [5.706, 9.901, 23.604], [9.437, 2.861, 19.835], [7.083, 6.402, 22.142], [0.009, 0.773, 16.173], [8.198, 4.653, 21.863], [6.479, 5.012, 17.802], [3.268, 6.403, 23.668], [5.606, 8.207, 19.537], [7.086, 9.904, 22.141], [0.241, 2.76, 16.094], [1.573, 6.272, 19.984], [8.242, 9.871, 18.144], [1.557, 2.838, 19.994], [4.416, 8.147, 23.232], [1.831, 6.397, 22.145], [8.52, 9.903, 23.669], [2.715, 6.104, 18.017], [0.457, 6.404, 23.616], [7.083, 2.904, 22.148], [6.864, 9.907, 20.025], [6.782, 0.99, 17.964], [9.124, 4.581, 18.102], [5.38, 3.228, 16.237], [9.592, 8.159, 17.963], [9.584, 9.876, 19.708], [8.189, 1.275, 13.775], [9.543, 4.542, 13.866], [8.519, 2.902, 23.676], [5.707, 6.401, 23.609], [0.459, 2.9, 23.619], [2.947, 4.649, 21.86], [9.321, 1.231, 17.982], [0.062, 7.79, 16.201], [2.824, 2.639, 16.37], [6.864, 6.403, 20.012], [1.335, 6.623, 16.525], [7.094, 9.747, 14.354], [2.535, 9.933, 17.993], [8.979, 9.4, 12.902], [4.39, 6.665, 19.26], [8.761, 10.031, 16.2], [6.95, 3.357, 14.081], [9.64, 0.624, 13.029], [4.271, 1.705, 16.309], [2.497, 2.928, 18.24], [9.406, 5.372, 12.163], [6.941, 8.187, 17.991], [2.945, 7.553, 12.318], [9.591, 6.448, 19.711], [4.744, 0.977, 14.521], [4.368, 9.77, 19.235], [8.833, 7.063, 12.356], [1.584, 9.974, 19.997]]}, "run_times": ["melt and quench of 2 cells with the learned potential PET-MAD, 64 runs (166 atoms): 2,059 to 6,243 s each on 4 vCPUs (AMD EPYC, Intel Xeon).", "r²SCAN relaxation, 128 runs (166 atoms): 95 to 902 s each on 16 vCPUs (AMD EPYC, Intel Xeon).", "HSE06 single point, 4 runs (166 atoms): 474 to 616 s each on 16 vCPUs (AMD EPYC)."]}